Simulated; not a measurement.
{"material": "amorphous Ho₂O₃ on monolayer MoS₂", "family": "amorphous insulators on monolayer channels", "design": {"channel": "MoS2", "host": "Ho", "guest": null, "share": 0.3, "nitrogen": 0}, "what": "one periodic stack of amorphous Ho₂O₃ and monolayer MoS₂, with two interfaces", "formula": "Ho42Mo12H8O67S24", "method": "A stack is periodic, with one perfect trigonal prismatic sheet of 12 formula units between the two faces of a film of the insulator. The film was melted and quenched alone by the learned potential PET-MAD, with every mass set to 25 u, and four hydrogens on each face, which extra anions balance (two H₂O in an oxide). Restraints kept it within 21 Å, the anions apart, and each hydrogen on an anion near its face. That potential, with D3's dispersion, laid the sheet on the film and set the stack's height. Then r²SCAN+rVV10 relaxed its atoms for up to about eight steps at Γ, and r²SCAN at one other k-point lined up the sheet and the film's middle by the potentials at their atoms. The insulator's edges are medians over 6 cells of the glass alone, which PET-MAD quenched and r²SCAN relaxed. They are from PBE0 with 1/ε∞ of exact exchange, in one snapshot of PET-MAD's zero-point and 300 K vibrations. The sheet is cut from the 2H crystal, as r²SCAN+rVV10 relaxes that. Its edges are the free sheet's in HSE06, each moved as spin–orbit coupling moves r²SCAN's. The code is our DFT code, but for the crystal, the spin–orbit shifts and the glass's ε∞, which are VASP's.", "check_against_measurements": {"summary": "This method failed its check, against 20 barriers for holes by photoemission on MoS₂ and WS₂ of one or more layers. A change of insulator was 1.31 eV off (root mean square), where 0.5 was allowed and predicting no change gives 1.28. The values were 1.0 eV off, and the worst, one each of TiO₂ and ZnO, 2.5 eV. Three changes of channel on silica were 0.95 eV off, against 0.57. Six conduction edges by internal photoemission were from 0.4 eV too low to 1.4 eV too high. These figures are from before hydrogen was tethered to the anions in the melt. The channel's gap, which the barrier for electrons subtracts, is unchecked, as are the density, the permittivity and the bonds.", "properties": {}}, "known_limit": "Where our DFT code holds a lanthanide's 4f shell in the core, it uses pslibrary's PAW files with an added f projector. That projector was set by agreement with VASP, so a repeat in VASP isn't wholly independent.", "caveats": ["The barriers rest on the dipoles of the film's faces, which the potential and the assumed amount of hydrogen set, and the standard errors leave that out. The potential feels no long-range field, and nothing keeps a film unpolarised. So a stack's barriers are for the film's middle, between faces whose own can differ by 2 eV. An insulator that is grown on a sheet may meet it quite differently, and its screening of the sheet's gap isn't included.", "A stack has a gap if r²SCAN gives it over 0.3 eV at its one k-point. The others are averaged in, and the mean is unsound if they are the majority.", "The learned potential treated Ho as Y. DFT has Ho with its 4f shell in the core, so the edges leave out any 4f levels.", "By our own rule, a cell is partly crystallised if its cations' strongest Bragg peak is over half a perfect crystal's. Glassy ones have 0.15 to 0.4 of it, and some lie between.", "The hybrid's gaps of these glasses can miss those of real films by about 2 eV either way. Silica's is 9.9 eV against a measured 8.9 (Afanas'ev and Stesmans, 2000).", "The quick quench leaves defects in some films, such as molecules of water, or silicon with under four anions."], "this_stack": {"electron_barrier_ev": 3.131, "hole_barrier_ev": 0.024, "r2scan_gap_at_one_k_point_ev": 1.175}, "mean_of_all_stacks": {"electron_barrier_ev": 3.129, "hole_barrier_ev": 0.026, "percent_with_a_gap": 100.0}, "partly_crystallised": false, "strongest_bragg_peak_of_the_cations": 0.351, "closest_pair_across_without_hydrogen": {"atoms": "S–O", "angstrom": 2.81}, "hydrogens_on_no_anion": 0, "oxygens_with_two_or_more_hydrogens": 0, "quench_ps": 14.1, "structure_from_learned_potential": {"lattice_angstrom": [[11.0, 0.0, 0.0], [-5.5, 9.526, 0.0], [0.0, 0.0, 24.148]], "sites_fractional": [["Mo", 0.1504, 0.6682, 0.0622], ["S", 0.8181, 0.3347, 0.9973], ["S", 0.8157, 0.3344, 0.126], ["Mo", 0.3168, 0.0015, 0.0626], ["S", 0.9841, 0.6686, 0.9972], ["S", 0.9826, 0.6699, 0.1255], ["Mo", 0.1498, 0.1691, 0.0636], ["S", 0.8155, 0.8344, 0.9968], ["S", 0.8164, 0.8358, 0.1254], ["Mo", 0.3172, 0.5008, 0.0626], ["S", 0.9835, 0.168, 0.9987], ["S", 0.9819, 0.1672, 0.1273], ["Mo", 0.4818, 0.8331, 0.0618], ["S", 0.151, 0.5012, 0.9983], ["S", 0.1513, 0.5022, 0.1267], ["Mo", 0.4834, 0.3346, 0.0624], ["S", 0.1481, 0.0029, 0.9998], ["S", 0.149, 0.0008, 0.1272], ["Mo", 0.6502, 0.668, 0.0618], ["S", 0.3158, 0.3337, 0.9986], ["S", 0.3179, 0.3358, 0.1274], ["Mo", 0.8161, 0.0009, 0.0616], ["S", 0.4826, 0.6667, 0.9977], ["S", 0.4844, 0.668, 0.1267], ["Mo", 0.6496, 0.1682, 0.0612], ["S", 0.3162, 0.8346, 0.9976], ["S", 0.3159, 0.8346, 0.1266], ["Mo", 0.8169, 0.5014, 0.0617], ["S", 0.4831, 0.1683, 0.9976], ["S", 0.484, 0.1684, 0.1264], ["Mo", 0.9816, 0.8348, 0.0617], ["S", 0.6498, 0.5007, 0.9978], ["S", 0.6511, 0.5023, 0.1265], ["Mo", 0.9838, 0.3345, 0.0627], ["S", 0.6486, 0.0, 0.9972], ["S", 0.6481, 0.0013, 0.1246], ["O", 0.6959, 0.2612, 0.2857], ["O", 0.7076, 0.0568, 0.6455], ["Ho", 0.882, 0.3503, 0.3517], ["O", 0.2738, 0.7168, 0.3573], ["Ho", 0.7769, 0.686, 0.388], ["Ho", 0.431, 0.0382, 0.4256], ["O", 0.2506, 0.4089, 0.6506], ["Ho", 0.2522, 0.213, 0.8484], ["Ho", 0.8291, 0.2414, 0.5859], ["Ho", 0.7745, 0.0295, 0.439], ["O", 0.3732, 0.5492, 0.3004], ["O", 0.7953, 0.8449, 0.4564], ["O", 0.0153, 0.1367, 0.4463], ["O", 0.1481, 0.0631, 0.6775], ["O", 0.0165, 0.4403, 0.5549], ["Ho", 0.0218, 0.827, 0.6587], ["O", 0.1638, 0.5653, 0.7278], ["O", 0.5329, 0.5255, 0.7543], ["O", 0.2012, 0.6944, 0.4805], ["O", 0.6434, 0.2549, 0.5732], ["Ho", 0.3996, 0.3714, 0.4561], ["O", 0.4183, 0.2717, 0.6247], ["O", 0.9599, 0.4437, 0.4344], ["Ho", 0.1252, 0.5171, 0.6335], ["O", 0.3284, 0.6616, 0.5868], ["O", 0.0669, 0.0046, 0.8165], ["Ho", 0.1856, 0.1974, 0.6008], ["Ho", 0.4247, 0.6653, 0.3806], ["Ho", 0.2142, 0.3369, 0.333], ["Ho", 0.8686, 0.2426, 0.8465], ["O", 0.0778, 0.4202, 0.3112], ["O", 0.1949, 0.0476, 0.543], ["O", 0.747, 0.0363, 0.2466], ["O", 0.81, 0.3668, 0.7924], ["O", 0.4296, 0.0651, 0.3334], ["Ho", 0.4113, 0.5221, 0.5838], ["O", 0.0919, 0.2883, 0.8769], ["O", 0.6604, 0.5443, 0.3009], ["Ho", 0.211, 0.6396, 0.2745], ["O", 0.2705, 0.0234, 0.8866], ["O", 0.4698, 0.2127, 0.4822], ["O", 0.496, 0.5963, 0.4946], ["Ho", 0.8259, 0.953, 0.6094], ["O", 0.8568, 0.8921, 0.693], ["Ho", 0.3155, 0.8057, 0.7349], ["O", 0.8094, 0.1986, 0.4956], ["O", 0.1405, 0.7996, 0.279], ["Ho", 0.0147, 0.081, 0.745], ["Ho", 0.494, 0.8775, 0.6228], ["Ho", 0.6754, 0.4252, 0.6302], ["O", 0.1022, 0.7911, 0.7416], ["Ho", 0.0691, 0.3464, 0.4805], ["O", 0.8129, 0.8004, 0.2415], ["O", 0.5044, 0.0214, 0.7523], ["O", 0.6671, 0.1218, 0.8755], ["O", 0.645, 0.7847, 0.3414], ["Ho", 0.8892, 0.9843, 0.2975], ["O", 0.4575, 0.8148, 0.2537], ["O", 0.1139, 0.1258, 0.294], ["Ho", 0.3153, 0.4831, 0.7341], ["Ho", 0.0976, 0.8318, 0.8305], ["O", 0.6161, 0.5873, 0.6166], ["Ho", 0.5993, 0.0218, 0.3128], ["O", 0.8653, 0.638, 0.8161], ["O", 0.6561, 0.2266, 0.3975], ["Ho", 0.9106, 0.6765, 0.2709], ["O", 0.3626, 0.9663, 0.6548], ["O", 0.9448, 0.7205, 0.4616], ["Ho", 0.9441, 0.5443, 0.7363], ["Ho", 0.0469, 0.9604, 0.473], ["O", 0.8822, 0.3771, 0.666], ["Ho", 0.7264, 0.6867, 0.5246], ["O", 0.21, 0.2771, 0.7689], ["O", 0.291, 0.8227, 0.8229], ["Ho", 0.1992, 0.9931, 0.3249], ["Ho", 0.4129, 0.1075, 0.5652], ["O", 0.6281, 0.4753, 0.4257], ["O", 0.8201, 0.6151, 0.691], ["O", 0.8619, 0.1399, 0.7712], ["Ho", 0.6592, 0.6897, 0.6976], ["O", 0.8903, 0.5625, 0.3501], ["O", 0.976, 0.1581, 0.5855], ["Ho", 0.4649, 0.0377, 0.8407], ["Ho", 0.7181, 0.1797, 0.7213], ["O", 0.4767, 0.3927, 0.8705], ["Ho", 0.6136, 0.4044, 0.7953], ["O", 0.6292, 0.8227, 0.5677], ["O", 0.8105, 0.1036, 0.3531], ["O", 0.9566, 0.849, 0.3424], ["O", 0.0793, 0.6851, 0.6227], ["O", 0.458, 0.9491, 0.5394], ["O", 0.2602, 0.351, 0.5299], ["O", 0.2648, 0.4499, 0.4156], ["O", 0.9912, 0.5439, 0.2313], ["O", 0.4653, 0.7263, 0.6973], ["O", 0.5246, 0.8946, 0.424], ["Ho", 0.5725, 0.3372, 0.3443], ["O", 0.4175, 0.1939, 0.799], ["Ho", 0.4138, 0.7586, 0.503], ["O", 0.9182, 0.8309, 0.5743], ["Ho", 0.7138, 0.3431, 0.479], ["O", 0.2014, 0.9429, 0.4144], ["Ho", 0.3822, 0.1442, 0.7052], ["Ho", 0.5905, 0.6767, 0.2622], ["O", 0.7823, 0.5213, 0.5429], ["O", 0.607, 0.3067, 0.711], ["O", 0.3622, 0.2731, 0.3703], ["Ho", 0.0866, 0.6839, 0.4044], ["Ho", 0.0167, 0.6419, 0.5354], ["H", 0.4648, 0.8577, 0.2181], ["H", 0.7155, 0.2765, 0.2467], ["H", 0.7248, 0.0072, 0.2087], ["H", 0.9518, 0.4455, 0.2242], ["H", 0.2647, 0.01, 0.9261], ["H", 0.5026, 0.4633, 0.8985], ["H", 0.8377, 0.7018, 0.801], ["H", 0.1095, 0.3219, 0.9146]]}, "structure_after_r2scan": {"lattice_angstrom": [[11.0, 0.0, 0.0], [-5.5, 9.526, 0.0], [0.0, 0.0, 24.148]], "sites_fractional": [["Mo", 0.1326, 0.7085, 0.0686], ["S", 0.7999, 0.3769, 0.0037], ["S", 0.799, 0.3752, 0.1332], ["Mo", 0.299, 0.0427, 0.0685], ["S", 0.966, 0.7093, 0.0039], ["S", 0.9667, 0.7105, 0.1334], ["Mo", 0.1323, 0.2094, 0.0684], ["S", 0.8001, 0.8767, 0.0028], ["S", 0.7994, 0.8774, 0.1324], ["Mo", 0.2998, 0.5421, 0.067], ["S", 0.9653, 0.2101, 0.0039], ["S", 0.9652, 0.2089, 0.1332], ["Mo", 0.4661, 0.8758, 0.068], ["S", 0.1323, 0.5427, 0.0031], ["S", 0.1358, 0.5426, 0.1325], ["Mo", 0.4659, 0.3756, 0.068], ["S", 0.1321, 0.043, 0.0039], ["S", 0.1322, 0.0428, 0.1334], ["Mo", 0.6342, 0.7104, 0.0677], ["S", 0.2992, 0.3746, 0.003], ["S", 0.2993, 0.3763, 0.1327], ["Mo", 0.7983, 0.0425, 0.0676], ["S", 0.4672, 0.71, 0.0029], ["S", 0.4665, 0.7081, 0.1324], ["Mo", 0.6321, 0.2095, 0.0677], ["S", 0.2988, 0.8752, 0.004], ["S", 0.2995, 0.8757, 0.1332], ["Mo", 0.7998, 0.543, 0.069], ["S", 0.4654, 0.209, 0.0031], ["S", 0.4659, 0.2095, 0.133], ["Mo", 0.9655, 0.8763, 0.0684], ["S", 0.6337, 0.5427, 0.0037], ["S", 0.632, 0.5433, 0.1332], ["Mo", 0.9666, 0.3769, 0.0686], ["S", 0.6315, 0.0426, 0.0029], ["S", 0.6313, 0.0428, 0.1322], ["O", 0.7087, 0.2495, 0.2908], ["O", 0.721, 0.0482, 0.6411], ["Ho", 0.892, 0.3438, 0.3609], ["O", 0.2766, 0.685, 0.3698], ["Ho", 0.7783, 0.6736, 0.3931], ["Ho", 0.4246, 0.0219, 0.4245], ["O", 0.2704, 0.4088, 0.6426], ["Ho", 0.2577, 0.202, 0.8395], ["Ho", 0.842, 0.2328, 0.5829], ["Ho", 0.7778, 0.0145, 0.4413], ["O", 0.3801, 0.5382, 0.3043], ["O", 0.7909, 0.8285, 0.4605], ["O", 0.014, 0.1112, 0.4508], ["O", 0.1568, 0.0506, 0.6728], ["O", 0.0334, 0.4253, 0.5521], ["Ho", 0.0332, 0.8152, 0.6514], ["O", 0.1696, 0.5526, 0.7213], ["O", 0.5442, 0.5141, 0.742], ["O", 0.2124, 0.7466, 0.4797], ["O", 0.648, 0.2342, 0.5689], ["Ho", 0.3992, 0.3503, 0.4524], ["O", 0.4256, 0.2392, 0.6233], ["O", 0.9891, 0.4567, 0.4392], ["Ho", 0.1386, 0.5138, 0.6285], ["O", 0.3335, 0.662, 0.5795], ["O", 0.0838, 0.9962, 0.8058], ["Ho", 0.2053, 0.1946, 0.5991], ["Ho", 0.4384, 0.6446, 0.3872], ["Ho", 0.2167, 0.3268, 0.3314], ["Ho", 0.8736, 0.2295, 0.8385], ["O", 0.0764, 0.4087, 0.3107], ["O", 0.203, 0.0353, 0.5446], ["O", 0.7392, 0.0098, 0.2515], ["O", 0.8188, 0.3554, 0.7852], ["O", 0.4298, 0.0519, 0.3349], ["Ho", 0.4188, 0.5264, 0.5734], ["O", 0.0844, 0.2543, 0.874], ["O", 0.6666, 0.5322, 0.3006], ["Ho", 0.222, 0.632, 0.2853], ["O", 0.2713, 0.0132, 0.8823], ["O", 0.4669, 0.193, 0.4812], ["O", 0.4881, 0.5994, 0.4831], ["Ho", 0.8441, 0.9497, 0.6081], ["O", 0.8671, 0.8769, 0.6875], ["Ho", 0.3218, 0.7904, 0.7295], ["O", 0.8226, 0.195, 0.4921], ["O", 0.1415, 0.7777, 0.301], ["Ho", 0.0236, 0.0711, 0.7377], ["Ho", 0.5096, 0.8645, 0.6209], ["Ho", 0.6756, 0.3991, 0.6263], ["O", 0.1092, 0.7755, 0.7333], ["Ho", 0.0763, 0.3228, 0.4806], ["O", 0.8187, 0.7879, 0.2422], ["O", 0.5105, 0.0094, 0.7468], ["O", 0.6719, 0.113, 0.8684], ["O", 0.6534, 0.7675, 0.346], ["Ho", 0.8893, 0.9691, 0.3018], ["O", 0.4564, 0.8042, 0.2637], ["O", 0.1099, 0.1137, 0.2948], ["Ho", 0.3276, 0.4753, 0.7261], ["Ho", 0.1011, 0.8182, 0.8202], ["O", 0.6055, 0.5434, 0.6068], ["Ho", 0.6072, 0.0151, 0.3218], ["O", 0.8737, 0.6273, 0.8067], ["O", 0.6601, 0.2126, 0.3978], ["Ho", 0.9122, 0.6642, 0.2771], ["O", 0.365, 0.9416, 0.6507], ["O", 0.9378, 0.7045, 0.4598], ["Ho", 0.9489, 0.5309, 0.7279], ["Ho", 0.0466, 0.9405, 0.4788], ["O", 0.886, 0.3644, 0.6608], ["Ho", 0.735, 0.6706, 0.5268], ["O", 0.2138, 0.2701, 0.7627], ["O", 0.2959, 0.8152, 0.8166], ["Ho", 0.204, 0.9938, 0.3281], ["Ho", 0.4162, 0.0821, 0.5642], ["O", 0.6236, 0.4566, 0.4251], ["O", 0.8242, 0.6008, 0.6821], ["O", 0.8688, 0.1269, 0.7654], ["Ho", 0.6639, 0.6724, 0.6815], ["O", 0.8851, 0.5427, 0.3533], ["O", 0.9934, 0.155, 0.5834], ["Ho", 0.4689, 0.0288, 0.8335], ["Ho", 0.7259, 0.1677, 0.7166], ["O", 0.4776, 0.3892, 0.8602], ["Ho", 0.619, 0.3941, 0.786], ["O", 0.6396, 0.7821, 0.5836], ["O", 0.8216, 0.0938, 0.3572], ["O", 0.9536, 0.8325, 0.3443], ["O", 0.0768, 0.6664, 0.6135], ["O", 0.4955, 0.9453, 0.5379], ["O", 0.2731, 0.3407, 0.5263], ["O", 0.2569, 0.4177, 0.4142], ["O", 0.0084, 0.5521, 0.2319], ["O", 0.4672, 0.7111, 0.6927], ["O", 0.5326, 0.8924, 0.4179], ["Ho", 0.5818, 0.3275, 0.3446], ["O", 0.4242, 0.183, 0.7934], ["Ho", 0.4019, 0.7568, 0.4967], ["O", 0.9244, 0.8227, 0.5695], ["Ho", 0.7033, 0.3188, 0.4812], ["O", 0.1986, 0.9437, 0.4138], ["Ho", 0.387, 0.121, 0.7011], ["Ho", 0.5975, 0.6667, 0.268], ["O", 0.7873, 0.5018, 0.5396], ["O", 0.6119, 0.2883, 0.7074], ["O", 0.3656, 0.2586, 0.3664], ["Ho", 0.0909, 0.6925, 0.3996], ["Ho", 0.0167, 0.6104, 0.526], ["H", 0.4683, 0.8533, 0.2292], ["H", 0.7362, 0.2629, 0.2525], ["H", 0.711, 0.9735, 0.2149], ["H", 0.9764, 0.4537, 0.2376], ["H", 0.2687, 0.9961, 0.9215], ["H", 0.5014, 0.47, 0.8829], ["H", 0.8426, 0.6859, 0.7887], ["H", 0.0906, 0.2673, 0.9136]]}, "definitions": "The barrier for holes is the channel's valence edge less the insulator's, and that for electrons is the insulator's conduction edge less the channel's. By our own rule, the glass's valence edge passes over one filled level for every 20 anions, which in oxides usually puts it 0.2 to 0.7 eV under the highest, and with nitrogen can put it further. Its conduction edge passes over up to as many empty levels that are spread over fewer than ten atoms.", "run_times": ["r²SCAN and HSE06 on the channel in our DFT code, 2 runs (3 to 12 atoms): 8 to 30 s each on 16 vCPUs (AMD EPYC, Intel Xeon).", "melt, quench and vibrations of the glass with PET-MAD, 6 runs (95 atoms): 888 to 1,069 s each on 4 vCPUs (Intel Xeon).", "r²SCAN relaxation of the glass in our DFT code, 6 runs (95 atoms): 86 to 418 s each on 16 vCPUs (AMD EPYC).", "levels of the glass in our DFT code, once with HSE06 and twice with dielectric-dependent PBE0, 6 runs (95 atoms): 182 to 625 s each on 16 vCPUs (AMD EPYC, Intel Xeon).", "melt and quench of the film with PET-MAD, 16 runs (117 atoms): 702 to 1,841 s each on 4 vCPUs (AMD EPYC, Intel Xeon).", "relaxation of the sheet on the film with PET-MAD and D3, 16 runs (153 atoms): 161 to 527 s each on 4 vCPUs (AMD EPYC, Intel Xeon).", "r²SCAN+rVV10 relaxation of the stack in our DFT code, 16 runs (153 atoms): 70 to 202 s each on 16 vCPUs (AMD EPYC, Intel Xeon)."]}